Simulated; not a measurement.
{"formula": "HfFe4Cu", "space_group": "F-43m", "property": "magnetic ground state among collinear orders", "method": {"name": "r²SCAN", "program": "dft", "known_error": "On metals of V to Ni other than oxides and halides in our tests, it told rightly whether a magnet has a net moment or is an antiferromagnet in 82 of 96, made strong magnets' net moments 14% too large on average, and gave moments to 13 of 22 that have no magnetic order. Its competing phases and elements may have used any of our builds. Put on one zero, their energies agreed within 0.13 meV per atom in nine of ten, but about one magnetic run in fifty ended in another state."}, "notes": ["The moments are spins alone, and a site's is that within a sphere whose radius is about 0.4 of its atom's shortest bond.", "The values with spin–orbit coupling rest on a further run, with no atom moved and the spins started along c. All the others leave it out.", "Moments that are too large can reverse the polarisation's sign, as they do in iron.", "r²SCAN puts the magnetic metals Cr, Fe and Co too low in energy beside many of their compounds, so one that has been made can seem unstable, most of all where that element is among its competing phases.", "In our tests r²SCAN made most magnetic metals' net moments too large, a few by over half. A weak moment can be several times too large, and even a large one may not be real."], "caution": "Some of these results are doubtful; see the notes after them.", "structure": {"cell": {"a": 6.851}, "sites": [["Hf", "4a", 0, 0, 0], ["Fe", "16e", 0.6257, 0.6257, 0.6257], ["Cu", "4c", 0.25, 0.25, 0.25]], "relaxed_in": "r²SCAN", "starting_structure": "a calculated one from the Alexandria database"}, "values": {"magnetic_order": "ferromagnetic", "kind_of_order_is_decided_in_this_method": true, "net_moment_μB_per_formula_unit": 8.93, "magnetisation_T": 1.29, "site_moments_μB": {"Hf": -0.5, "Fe": 2.54}, "spin_polarisation_at_fermi_level_percent": -17, "with_spin_orbit": {"sizes_of_spin_moments_μB": {"Hf": 0.49, "Fe": 2.57}, "net_spin_moment_μB_per_formula_unit": 9.1}, "without_it_on_the_same_k_points": {"sizes_of_spin_moments_μB": {"Hf": 0.49, "Fe": 2.57}, "net_spin_moment_μB_per_formula_unit": 9.1}, "list_of_orders": [{"order": "parallel spins", "energy_meV_per_magnetic_atom": 0}, {"order": "spins opposed in none of the Fe–Fe pairs at 2.41 Å and half at 2.44 Å", "energy_meV_per_magnetic_atom": 74}, {"order": "spins opposed in none of the Fe–Fe pairs at 2.41 Å and 2/3 at 2.44 Å", "energy_meV_per_magnetic_atom": 117}, {"order": "spins opposed in half of the Fe–Fe pairs at 2.41 Å and none at 2.44 Å", "energy_meV_per_magnetic_atom": 166}]}, "ground_state": {"method": "r²SCAN", "program": "dft", "energy_above_hull_meV_per_atom": 133}, "notes_on_the_results": {"notes": ["By their coarse meshes of k-points, the list's energies can be several meV off.", "The polarisation is averaged over about 0.1 eV, and is negative since it favours the minority spin.", "The opposed moments on Hf are too small to count in the order's name, and over 0.5 μB they would make it ferrimagnetic.", "This is the lowest state found from nine collinear starts. The list's distances and energies, per Fe, are from rougher runs with fewer k-points, on the structure relaxed from parallel spins. With the two compared states relaxed and with the full k-points, the best other state lies 71 meV per Fe higher. The list leaves out further states, from +168 up."]}}